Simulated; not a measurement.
{"formula": "Ca4GeBr5", "space_group": "C2/m", "property": "electric field gradients and quadrupole couplings", "method": {"name": "r²SCAN+rVV10", "program": "dft", "known_error": "In our tests on 74 crystals, none a known magnet or with a U, 83 quadrupole couplings lay typically 10% from the measured ones, but small ones can be far off, and in four salts with nearly degenerate d orbitals Fe's Mössbauer splittings were mostly 1.6 to 3 times too large."}, "notes": ["The gradients are for atoms at rest. Vzz is the tensor's principal value of largest size. A coupling is the size of eQVzz/h, for the isotope's tabulated quadrupole moment Q (Stone, IAEA, INDC(NDS)-0833, 2021). A site's number counts its element's sites in the structure's order.", "The gradients are those of the magnetic state, whose order, uneven filling of the orbitals or slight distortion can give a site a gradient or an asymmetry that the structure's symmetry forbids. Where it makes a site's atoms differ, the largest is given. An NQR line leaves out the hyperfine field of that order, which would split it.", "The remaining notes are on the crystal's structure and ground state.", "Without a U, r²SCAN+rVV10 can turn an insulating oxide or halide with moments into a metal.", "r²SCAN+rVV10 can give a metal moments that are too large, or that the real one lacks, and can choose the wrong order."], "caution": "Some of these results are doubtful; see the notes after them.", "values": {"sites": {"Ca1": {"Vzz_1e21_V_per_m2": -1.0, "asymmetry": 0.86, "isotope": "43Ca", "quadrupole_coupling_size_MHz": 0.983, "highest_NQR_line_MHz": 0.194}, "Ca2": {"Vzz_1e21_V_per_m2": 1.39, "asymmetry": 0.13, "isotope": "43Ca", "quadrupole_coupling_size_MHz": 1.37, "highest_NQR_line_MHz": 0.293}, "Ge": {"Vzz_1e21_V_per_m2": 23.9, "asymmetry": 0.26, "isotope": "73Ge", "quadrupole_coupling_size_MHz": 113, "highest_NQR_line_MHz": 18.8}, "Br1": {"Vzz_1e21_V_per_m2": -11.9, "asymmetry": 0.07, "Vzz_axis": "at 89° to its shortest bond (to Ca)", "isotope": "79Br", "quadrupole_coupling_size_MHz": 89.1, "highest_NQR_line_MHz": 44.6}, "Br2": {"Vzz_1e21_V_per_m2": 4.36, "asymmetry": 0.8, "Vzz_axis": "towards a neighbouring Ca", "isotope": "79Br", "quadrupole_coupling_size_MHz": 32.5, "highest_NQR_line_MHz": 17.9}, "Br3": {"Vzz_1e21_V_per_m2": 3.87, "asymmetry": 0.01, "Vzz_axis": "at 54° to its shortest bond (to Ca)", "isotope": "79Br", "quadrupole_coupling_size_MHz": 28.9, "highest_NQR_line_MHz": 14.4}}}, "structure": {"cell": {"a": 18.41, "b": 4.015, "c": 8.721, "beta": 105.97}, "sites": [["Ca", "4i", 0.1658, 0, 0.104], ["Ca", "4i", 0.4949, 0, 0.7477], ["Ge", "2a", 0, 0, 0], ["Br", "2c", 0, 0, 0.5], ["Br", "4i", 0.3311, 0, 0.1471], ["Br", "4i", 0.3287, 0, 0.658]], "relaxed_in": "r²SCAN+rVV10", "starting_structure": "a calculated one from the Alexandria database"}, "ground_state": {"method": "r²SCAN+rVV10", "program": "dft", "energy_above_hull_meV_per_atom": 54, "magnetic_order": "ferromagnetic"}, "notes_on_the_results": {"notes": ["By Löwdin's projections, Br1's p orbital along the axis of Vzz holds 1.90 electrons, and the two across it 1.80 each on average; Br2's p orbital along the axis of Vzz holds 1.81 electrons, and the two across it 1.84 each on average; Br3's p orbital along the axis of Vzz holds 1.82 electrons, and the two across it 1.83 each on average. These counts move charge from anions to cations, so they compare only between sites with like neighbours, and to about 0.03 electron. In our tests an imbalance of under 0.2 electron followed the gradient poorly.", "At Ca1, Ca2 and Ge, a coarser mesh of k-points may change the gradient by up to a quarter, or by 0.04 × 10²¹ V/m² where it is small.", "Where the asymmetry is near 1, Vzz's sign and axis say little."]}, "run_times": {"this_property": ["r²SCAN+rVV10 single point with electric field gradients, 2 runs (10 atoms, spin-polarised): 49 s (648 k-points) and 86 s (1,280 k-points) on 16 vCPUs (AMD EPYC).", "r²SCAN+rVV10 single point (10 atoms, 288 k-points, spin-polarised): 53 s on 16 vCPUs (Intel Xeon).", "Together these used 50 vCPU-minutes."]}}